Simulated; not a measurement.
{"reaction": "NbCl4(OEt) → NbCl4 + OEt", "what": "Loss of OEt from tetrachloro(ethoxo)niobium as a radical, in the gas", "ligands": {"OEt": "ethoxo"}, "about": "Each species is calculated as one uncharged molecule in vacuum, in its lowest form found, whatever its form in a real solid, liquid or vapour. Molecules are chosen to fill series, and some have never been made.", "series": ["Loss of X from NbCl4X as a radical, in the gas", "Loss of OEt from Nb(OEt)Z4 as a radical, in the gas"], "method": {"program": "The DFT code, in Gaussian basis sets, with all electrons and scalar relativity (X2C).", "structures": "Shapes, conformers and spins were searched with the learned potential OrbMol-v2. The lowest few of each spin were then relaxed in PBE0-D3(BJ), which also gave the harmonic vibrations. That used x2c-TZVPPall on C and H, and the energies' basis on other atoms.", "energies": "Single points on those structures, each with a search for lower electronic states, in x2c-TZVPPall (quadruple zeta from K on) with added diffuse functions, and with no counterpoise correction. Open shells are unrestricted, and so is a singlet where that lowers it. Each species has the spin that is lowest in ωB97M-V, which is the main method. ωB97M(2) is a double hybrid. Its second-order term can fail badly for a partly filled d shell, above all in the first row.", "CCSD(T)": "On restricted Hartree–Fock orbitals, in x2c-TZVPPall, plus MP2's change on going to x2c-QZVPPall with added diffuse functions. Hf to Hg instead have cc-pwCVTZ-PP and cc-pwCVQZ-PP, with core potentials. The valence is correlated, with any shells just under it, and the rest is frozen. It isn't extrapolated to a complete basis.", "thermal_terms": "An ideal gas at 1 bar, of rigid rotors with PBE0-D3(BJ)'s unscaled harmonic vibrations. The entropy of modes under about 100 cm⁻¹ is damped by Grimme's formula. Only one conformer counts, so entropies and free energies of floppy molecules are rough. All the methods share these terms, and the spin–orbit shift.", "charges_and_bond_orders": "Intrinsic charges and spin populations come from the DFT code's own form of intrinsic atomic orbitals, and bond orders are Wiberg–Mayer indices in similar orbitals.", "spin_orbit_coupling": "Its shift is that of self-consistent two-component PBE0, in a triple-zeta basis with spin–orbit core potentials on heavy atoms. A light degenerate radical has its first-order lowering instead, and a free F, Cl or Br atom has its hydride's shift plus that lowering (an atom's from the DFT code's built-in PBE atom)."}, "check_against_measurements": "This reaction counts as unchecked, as the check had too few cases like it. On 30 measured transition metals' bond enthalpies (nearly all to F, Cl or methyl, and none of them to Zr or Hf), ωB97M-V is off by a mean of 18 kJ/mol (4.8%), and passes the marks that were set beforehand.", "check_of_the_search": "Of 139 random reactions that were searched again, with 2.5 times the effort and other random starts, 0 of 263 species and 2 of 32 saddles came out over 4 kJ/mol lower. The largest fall in a barrier was 41 kJ/mol (13%). The reaction enthalpies moved by a mean of 0.1 kJ/mol (0.04%). That leaves out 1 whose repeat hadn't ended.", "doubts": ["Some of these results are doubtful; see the notes after them."], "products_less_reactants": {"enthalpy_at_298_K_kJ_per_mol": {"ωB97M-V": 305.3, "PBE0-D3(BJ)": 306.0, "r²SCAN-D4": 322.0, "ωB97M(2)": 333.3, "CCSD(T)": 334.1}, "agreement": "The 5 values agree on its sign. They span 29 kJ/mol, or 9% of ωB97M-V's.", "its_parts_kJ_per_mol": {"ωB97M-V electronic energy": 320.6, "spin–orbit shift": -0.3, "PBE0-D3(BJ) zero-point energy": -17.6, "heating to 298 K": 2.6}, "PBE0-D3(BJ)_entropy_at_298_K_J_per_mol_K": 188, "ωB97M-V_Gibbs_energy_at_1_bar_kJ_per_mol": {"298 K": 249, "500 K": 210, "700 K": 171}, "D3(BJ)_dispersion's_part_of_PBE0's_value_kJ_per_mol": 14.7}, "the_broken_bond_in_PBE0-D3(BJ)": {"ligand": "OEt", "distances_Å": {"Nb–O": 1.831}, "bond_order": 1.16, "relaxed_force_constant_N_per_m": 444, "ligand's_intrinsic_charge_e": -0.14, "ligand's_Bader_charge_e": -0.41, "electronic_energy_to_part_the_unrelaxed_fragments_kJ_per_mol": 403, "their_relaxation_afterwards_kJ_per_mol": {"the rest": -75, "the ligand": -6}}, "ceilings_on_the_rate": {"method": "A rough ceiling, as no path was searched: the equilibrium constant, times the rate at which the two products would rejoin if every collision of hard spheres 5 Å across did so, and at most kT/h. A barrier to rejoining, a change of spin or the need to line up makes the real rate lower, perhaps by powers of ten. It's the forward rate alone, in the high-pressure limit, so a small molecule at a reactor's pressure can be far slower, and a surface far faster. The rates aren't checked against measurements, and an error of 10 kJ/mol changes one 8-fold at 300 °C. The methods share their entropies, whose error can be tenfold too, and isn't in the spread.", "200 °C": {"log10_of_the_rate_per_s": {"ωB97M-V": -14.0, "PBE0-D3(BJ)": -14.0, "r²SCAN-D4": -15.8, "ωB97M(2)": -17.1, "CCSD(T)": -17.1}, "spread_across_methods_in_powers_of_ten": 3.2, "in_ωB97M-V": {"set_by": "the products' parting", "ΔH_kJ_per_mol": 304, "log10_of_the_prefactor_of_exp(−ΔH/RT)_per_s": 19.6}}, "300 °C": {"log10_of_the_rate_per_s": {"ωB97M-V": -8.1, "PBE0-D3(BJ)": -8.1, "r²SCAN-D4": -9.6, "ωB97M(2)": -10.6, "CCSD(T)": -10.7}, "spread_across_methods_in_powers_of_ten": 2.6, "in_ωB97M-V": {"set_by": "the products' parting", "ΔH_kJ_per_mol": 303, "log10_of_the_prefactor_of_exp(−ΔH/RT)_per_s": 19.6}}, "400 °C": {"log10_of_the_rate_per_s": {"ωB97M-V": -4.0, "PBE0-D3(BJ)": -4.0, "r²SCAN-D4": -5.3, "ωB97M(2)": -6.1, "CCSD(T)": -6.2}, "spread_across_methods_in_powers_of_ten": 2.2, "in_ωB97M-V": {"set_by": "the products' parting", "ΔH_kJ_per_mol": 302, "log10_of_the_prefactor_of_exp(−ΔH/RT)_per_s": 19.5}}}, "species": [{"species": "NbCl4(OEt)", "name": "tetrachloro(ethoxo)niobium", "formula": "C2H5Cl4NbO", "spin": "singlet", "starts_relaxed": {"by the learned potential": 32, "by DFT, until clearly higher": 5}, "in_PBE0-D3(BJ)": {"bonds_to_the_centre": [{"ligand": "Cl", "count": 2, "distances_Å": {"Nb–Cl": 2.279}, "bond_order": 1.0, "relaxed_force_constant_N_per_m": 213, "ligand's_intrinsic_charge_e": -0.28}, {"ligand": "Cl", "count": 1, "distances_Å": {"Nb–Cl": 2.333}, "bond_order": 0.88, "relaxed_force_constant_N_per_m": 208, "ligand's_intrinsic_charge_e": -0.37}, {"ligand": "Cl", "count": 1, "distances_Å": {"Nb–Cl": 2.311}, "bond_order": 0.93, "relaxed_force_constant_N_per_m": 198, "ligand's_intrinsic_charge_e": -0.32}, {"ligand": "OEt", "count": 1, "distances_Å": {"Nb–O": 1.831}, "bond_order": 1.16, "relaxed_force_constant_N_per_m": 444, "ligand's_intrinsic_charge_e": -0.14}], "angles_degrees": {"Cl–Nb–Cl": [86, 91, 92, 116, 122], "Cl–Nb–O": [85, 93, 94, 171]}, "centre's_charge_e": {"intrinsic": 1.38, "Bader": 2.52}, "dipole_moment_D": 4.48, "highest_filled_level_eV": -8.57, "orbital_gap_eV": 5.39, "zero_point_energy_kJ_per_mol": 199.8, "entropy_at_298_K_J_per_mol_K": 469, "strongest_harmonic_infrared_bands_[cm⁻¹,km/mol]": [[416, 99], [425, 88], [440, 120], [593, 103], [1158, 351]], "atoms_Å": "Nb 0.000 0.000 0.000; Cl 0.031 -1.046 -2.024; Cl 2.187 0.752 -0.309; Cl -0.579 2.227 0.219; Cl 0.608 -1.253 1.797; C -3.906 -0.399 -0.883; C -3.151 -0.017 0.367; O -1.788 -0.317 0.237; H -3.528 0.151 -1.745; H -3.814 -1.466 -1.082; H -4.963 -0.160 -0.757; H -3.223 1.058 0.567; H -3.523 -0.556 1.243"}}, {"species": "NbCl4", "name": "niobium tetrachloride", "formula": "Cl4Nb", "spin": "doublet", "⟨S²⟩_in_ωB97M-V": 0.753, "starts_relaxed": {"by the learned potential": 16, "by DFT, until clearly higher": 5}, "in_PBE0-D3(BJ)": {"bonds_to_the_centre": [{"ligand": "Cl", "count": 4, "distances_Å": {"Nb–Cl": 2.266}, "bond_order": 1.05, "relaxed_force_constant_N_per_m": 267, "ligand's_intrinsic_charge_e": -0.29}], "angles_degrees": {"Cl–Nb–Cl": [106, 118]}, "centre's_charge_e": {"intrinsic": 1.18, "Bader": 2.12}, "centre's_intrinsic_spin_population": 0.91, "dipole_moment_D": 0.0, "highest_filled_level_eV": -6.36, "orbital_gap_eV": 2.58, "zero_point_energy_kJ_per_mol": 13.0, "entropy_at_298_K_J_per_mol_K": 378, "strongest_harmonic_infrared_bands_[cm⁻¹,km/mol]": [[109, 4], [415, 103], [442, 233]], "atoms_Å": "Nb 0.000 0.000 0.000; Cl 0.593 -2.025 -0.827; Cl -2.192 0.345 0.462; Cl 0.523 1.496 -1.620; Cl 1.076 0.185 1.986"}}, {"species": "OEt", "name": "ethoxyl radical", "formula": "C2H5O", "smiles": "CC[O]", "spin": "doublet", "⟨S²⟩_in_ωB97M-V": 0.754}], "notes_on_the_results": {"doubts": ["ωB97M-V's reaction energy is 29 kJ/mol below CCSD(T)'s 349 (both electronic), so the main value is unsure."]}, "run_times": ["search over shapes, conformers and spins, with the learned potential OrbMol-v2, 3 runs (5 to 13 atoms): 22 to 89 s each on 4 vCPUs (AMD EPYC).", "PBE0-D3(BJ) relaxations and vibrations, in the DFT code (13 atoms): 826 s on 8 vCPUs (AMD EPYC).", "single points in four functionals, with PBE0's charges and bond orders, in the DFT code (13 atoms): 182 s on 8 vCPUs (AMD EPYC).", "PBE0-D3(BJ) relaxations and vibrations, in the DFT code, 2 runs (5 to 8 atoms): 45 to 1,064 s each on 4 vCPUs (AMD EPYC).", "single points in four functionals, with PBE0's charges and bond orders, in the DFT code, 2 runs (5 to 8 atoms): 31 to 100 s each on 4 vCPUs (AMD EPYC).", "PBE0 single points without and with spin–orbit coupling, in the DFT code, 3 runs (5 to 13 atoms): 19 to 57 s each on 4 vCPUs (AMD EPYC).", "CCSD(T) in a triple-zeta basis, and MP2 in a quadruple-zeta one, in the DFT code (13 atoms): 406 s on 16 vCPUs (AMD EPYC).", "CCSD(T) in a triple-zeta basis, and MP2 in a quadruple-zeta one, in the DFT code, 2 runs (5 to 8 atoms): 27 to 465 s each on 8 vCPUs (AMD EPYC).", "PBE0-D3(BJ) single points of the two unrelaxed fragments, in the DFT code (5 atoms): 38 s on 4 vCPUs (AMD EPYC)."]}